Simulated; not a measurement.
{"formula": "Rh3PtBi4", "space_group": "P2/m", "property": "optical response and colour of a metal", "method": {"name": "r²SCAN", "program": "dft", "known_error": "In our tests on 21 metals, its reflectance near 633 nm missed the measured one by 4 percentage points in the median, but by 19 to 28 in copper, TiN and AuAl₂, and in an earlier test by 38 in VN."}, "notes": ["The spectrum is that of independent particles, without local fields or spin–orbit coupling. The free electrons' damping isn't calculated, but taken as 0.1 eV. The transitions between bands are smeared by 0.1 eV, and their lifetimes, which would smooth peaks and dips, are left out.", "A reflectance is a flat surface's at normal incidence, and the colour is that of its mirror reflection in daylight. They and ε are means over polarisations. The film is free-standing and has that mean ε, and the sunlight is AM1.5G. The sphere is far smaller than the wavelength, and a value for a range is a mean over photon energy.", "The lowest plasmon is taken as the first energy at which ε₁ rises through zero with an ε₂ under 2, or under 5 if that zero is sharp. The strongest peak of energy loss can lie far higher. Over 8 eV ε₁ often grazes zero, so the plasmon can be many eV wide, and another zero could have counted. Its energy hasn't been tested against measurement."], "values": {"unscreened_plasma_energy_of_free_electrons_eV": 5.8, "least_unscreened_plasma_energy_over_polarisations_eV": 5.32, "polarisation_of_plasmon_and_onset": "in the direction in which the crystal conducts best", "lowest_plasmon_eV": 14.84, "interband_onset_eV": null, "reflectance_percent": {"450 nm": 48, "550 nm": 54, "633 nm": 63, "650 nm": 64}, "permittivity_at_633_nm": {"ε1": -8.5, "ε2": 15}, "interband_ε2": {"0.5 eV": 54, "0.75 eV": 43, "1 eV": 44, "1.25 eV": 33, "1.5 eV": 22, "2 eV": 14, "3 eV": 14, "5 eV": 7.0}, "plasmonic_quality_−ε1/ε2_at_633_nm": 0.58, "colour_CIELAB": {"L*": 79, "a*": 4, "b*": 7, "C*": 8}, "sunlight_absorbed_by_an_opaque_piece_percent": 34, "daylight_through_a_10_nm_film_percent": 31, "width_of_hyperbolic_range_eV": 0.0, "absorption_of_a_small_sphere_in_water_um2_per_um3": {"400 to 700 nm": 18, "700 to 1350 nm": 4.1}, "mean_interband_ε2_from_800_to_2500_nm": 39}, "structure": {"cell": {"a": 5.656, "b": 4.188, "c": 7.261, "beta": 90.1}, "sites": [["Rh", "1a", 0, 0, 0], ["Rh", "1d", 0.5, 0, 0], ["Rh", "1f", 0, 0.5, 0.5], ["Pt", "1h", 0.5, 0.5, 0.5], ["Bi", "2m", 0.2433, 0, 0.6715], ["Bi", "2n", 0.2477, 0.5, 0.1619]], "relaxed_in": "r²SCAN", "starting_structure": "a guess, made by putting other elements into another crystal's structure, and relaxing or resizing it with learned potentials"}, "ground_state": {"method": "r²SCAN", "program": "dft", "energy_above_hull_meV_per_atom": 7, "magnetic_order": "none"}, "notes_on_the_results": {"notes": ["The free electrons' plasma energy is 5.80 eV (6.2 along b, 5.8 along c and 5.3 along a). The plasmon is given for light polarised in the direction in which the crystal conducts best. With the transitions between bands, the lowest plasmon lies at 14.84 eV, where that polarisation's ε₁ rises through zero and ε₂, with the free electrons' part, is 1.5.", "For light polarised in the direction in which the crystal conducts best, the ε₂ of the transitions between bands is already over 1 at 0.3 eV, the lowest energy that is looked at, so no onset is given. A clear window, in which it stays under 1 just above the plasmon, is looked for only where the plasmon lies under 5 eV.", "At 633 nm, depending on the polarisation, the reflectance runs from 58 to 65%, a contrast of 6 points by the unrounded values.", "The absorption of a small sphere of it in water has no strong, clear peak between 0.5 and 5 eV, but rises to 76 μm² per μm³ by 5 eV. The sphere's plasmon needs ε₁ near −3.5 and a small ε₂.", "From 2.45 eV to 3.84 eV, ε₁ is negative for one polarisation and positive for another. But to count as hyperbolic it has to be larger in size than ε₂ in both, and no such range is 0.05 eV wide. Within that stretch it comes nearest at 3.08 eV, where ε is −3.1 + 14i along b and 2.6 + 12i along a."]}, "run_times": {"this_property": ["r²SCAN single point with independent-particle optics (8 atoms, 336 k-points, 84-point k-mesh for the optics, 138 bands, k·p interpolation between the k-points): 86 s on 4 vCPUs (AMD EPYC)."]}}